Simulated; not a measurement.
{"formula": "YCo5", "space_group": "P6/mmm", "property": "surface energy and work function", "of": {"face": "(1 0 -1 1)", "termination": "half a plane of Co, with Co at 0.48 Å and YCo2 at 1.44 Å beneath it as cut"}, "method": {"name": "r²SCAN on a slab", "program": "dft", "known_error": "In our r²SCAN tests on four faces of Fe and Ni, work functions were 0.25 to 1.0 eV too low, and Fe's mean surface energy matched measurement; other magnets' are untested."}, "notes": ["The slab was started in the crystal's magnetic order, and no other was tried at the face.", "The surface stress is rough: in our test on one face of a metal, it went from 0.8 to 1.9 N/m with the mesh and the thickness.", "The moments are sizes, for each element's outermost atoms, however deep those lie. Each is within a sphere whose radius is about 0.4 of its atom's shortest bond, so a change in that bond at the face changes the value by that alone.", "The cut leaves half of one plane on each side, and a face that ends in a whole plane can have very different values.", "The cut breaks 34.9 Co–Co (2.41 to 2.86 Å) and 27.9 Y–Co (2.86 to 3.15 Å) bonds per nm², for the two new faces together.", "The slab is bare and stoichiometric. A learned potential (PET-OMat) chose its cut and starting positions, from which r²SCAN relaxed it, with its middle held. A reconstruction may have been missed, and no other thickness was tried.", "The remaining notes are on the crystal's structure and ground state.", "A real form can lie above another if it is made at high pressure or temperature. DFT can also misrank two forms, as r²SCAN puts rutile above anatase, and hcp Co above bcc.", "r²SCAN puts the magnetic metals Cr, Fe and Co too low in energy beside many of their compounds, so one that has been made can seem unstable, most of all where that element is among its competing phases.", "r²SCAN can give a metal moments that are too large, or that the real one lacks, and can choose the wrong order."], "caution": "Some of these results are doubtful; see the notes after them.", "structure": {"cell": {"a": 4.95, "c": 3.893}, "sites": [["Y", "1a", 0, 0, 0], ["Co", "2c", "1/3", "2/3", 0], ["Co", "3g", 0.5, 0, 0.5]], "relaxed_in": "r²SCAN", "starting_structure": "a measured one from the Crystallography Open Database", "slab": {"atoms": 48, "thickness_A": 11.5, "surface_cell": {"a": 6.3, "b": 9.42, "gamma": 75.2}}}, "values": {"surface_energy_J_per_m2": 2.19, "work_function_eV": 4.03, "tensile_surface_stress_averaged_over_directions_N_per_m": 1.0, "outer_atoms_move_out_from_slab_middle_A": {"Co": -0.11}, "moment_within_spheres_of_topmost_atoms_μB": {"Co": 2.04}, "their_moment_within_spheres_in_the_crystal_μB": {"Co": 1.86}}, "ground_state": {"method": "r²SCAN", "program": "dft", "energy_above_hull_meV_per_atom": 24, "magnetic_order": "ferromagnetic"}, "notes_on_the_results": {"notes": ["Those differ slightly, which adds to the error of any difference between the runs, and can by itself fail a check.", "The crystal itself has a stress across the face that comes to 0.4 N/m, so the surface stress may be off by about as much.", "Another cut of this face gives 2.14 J/m², as the mean of its two sides.", "The remaining notes are on the crystal's structure and ground state.", "The search of magnetic orders also led to another form, with space group Cmmm and 13.86 Å³ per atom, which is 11 meV per atom lower.", "Another structure of this formula, one built by analogy with a form of LaCo₅, in space group Imma, lies 12 meV per atom below the crystal."]}, "run_times": {"this_property": ["The learned potential PET-OMat, first guess at the structure, which DFT may not use (6 atoms): 8 s on 4 vCPUs (AMD EPYC).", "The learned potential PET-OMat, screening and relaxations of candidate slabs, 3 runs (at most 96 atoms): from 56 s (1 face) to 4.4 min (12 faces) on 16 vCPUs (AMD EPYC), summing to 6.3 min.", "r²SCAN relaxation in a fixed cell, 4 runs (spin-polarised, cell with vacuum): from 3.0 min (18 atoms, 80 k-points, 7 steps) to 31 min (48 atoms, 24 k-points, 12 steps) on 16 vCPUs (Intel Xeon), summing to 62 min.", "r²SCAN single point, 5 runs (spin-polarised): from 2.8 min (18 atoms, 154 k-points, cell with vacuum) to 18 min (48 atoms, 54 k-points, cell with vacuum) on 16 vCPUs (Intel Xeon), summing to 39 min.", "r²SCAN single point, 2 runs (6 atoms, spin-polarised): 4.3 min (2,783 k-points) and 4.6 min (2,464 k-points) on 4 vCPUs (Intel Xeon).", "r²SCAN relaxation in a fixed cell (18 atoms, 64 k-points, spin-polarised, cell with vacuum, 4 steps): 3.4 min on 16 vCPUs (Intel Xeon).", "r²SCAN single point (18 atoms, 121 k-points, spin-polarised, cell with vacuum): 2.4 min on 16 vCPUs (Intel Xeon).", "r²SCAN single point (6 atoms, 2,057 k-points, spin-polarised): 2.0 min on 4 vCPUs (Intel Xeon).", "Together these used 31 vCPU-hours.", "These runs were for 5 cuts of its faces together."]}}